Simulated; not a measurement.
{"film": "borophosphosilicate glass with three B and two P to 14 Si", "guest": "Co", "method": "Plane-wave PAW DFT in our DFT code, at Γ, in fixed periodic cells with one added atom of the guest. Many starts were proposed by a learned potential, and r²SCAN found every structure here, with a cutoff of 330 eV, coarse grids and a held total spin. Energies are single points at those structures, with a free spin and the program's search for lower electronic states, in r²SCAN, r²SCAN+rVV10 and PBEsol at 570 eV, and in HSE06 and DD-PBE0 at 510 eV. (The cutoffs are smooth, and the program's warnings quote their upper ends, 10% higher.) Another method may prefer another site, spin or path than r²SCAN's. DD-PBE0 is PBE0 with 1/ε∞ of exact exchange, here 0.46. A full shell with a wide gap was tested for a magnetic state only in r²SCAN. There is no spin–orbit coupling, and no thermal or zero-point term. A cell's highest filled and lowest empty Kohn–Sham levels are given where they lie at the guest, shifted for its images, which can put them outside the gap.", "cells": "The film is modelled by 5 periodic cells, with no surface, which were chosen from 12 for a low energy and a wide gap. Each was built from chosen groups, with no dangling bond, by Wooten, Winer and Weaire's bond switching on our own rough springs, at a chosen 2.18 g/cm³, so its chemistry is assumed, and a deposited film has more defects. The learned potential PET-MAD-S 1.6 then relaxed each, with or without a brief anneal, and kept whichever of 40 or more local disturbances lowered it, and r²SCAN+rVV10 relaxed it to zero stress. This record uses 2 of them.", "check_against_measurements": "We found no measured energy of solution or charge level to check these against. Ten ions' bonds in silica, two silicate glasses and As₂Se₃ were a mean of 3.7% from those in X-ray absorption, and mostly too long, which missed our mark of 3%. The measured ions have compensating charges nearby, which these lack, and six are in a glass of another composition.", "known_errors": "Cells scatter by a median 0.14 eV, and in 10 trials another seed's first search moved the stablest energy by a mean of 0.15 eV (each about 6% of a typical one), and at worst by 0.65 eV. In cells four times as large, 9 energies at charge +1 moved by a mean of 0.02 eV (about 1%), 16 at +2 by 0.10 eV (2%), and 10 at higher charges by 0.25 eV (5%), and at worst by 0.53 eV. About a tenth of charged sites have a potential that is centred away from the guest, and can be further off. VASP's r²SCAN, at the same structures, differed from 21 energies of solution by a mean of 0.04 eV (1.5%). A search twice as hard found a site over 0.1 eV lower for 16 of 81 charges, and ended that much higher for 3. Real films have rarer and deeper sites, and other defects, than a few small cells do, and their density may differ.", "film_alone": {"atoms_in_a_cell": {"Si": 28, "B": 6, "P": 4, "O": 75}, "density_g_per_cm3": 2.26, "r²SCAN_permittivity_at_Γ_as_a_median_of_three_cells": {"static": 3.95, "optical": 2.19}, "gap_at_Γ_eV": {"r²SCAN": 5.89, "r²SCAN+rVV10": 5.76, "PBEsol": 5.25, "HSE06": 7.01, "DD-PBE0": 9.91}}, "definitions": "An energy of solution is that of moving one atom from its own crystal (ferromagnetic hcp Co, relaxed in each semilocal method on a dense mesh), or from the vacuum, to the lowest site found in a cell. Any electrons go to or from the middle of that method's gap. A real contact sets another Fermi level, and each eV higher adds the charge × 1 eV, so a negative energy needn't mean that the metal dissolves. A charge is the whole cell's, and needn't be the guest's oxidation state. Its images are corrected by Kumagai and Oba's scheme. Charges from −1 to +3 were tried. A learned potential relaxed over 100 starts in a cell, in its voids and its bonds, and at each charge r²SCAN relaxed the lowest few and some others. In cell 2 r²SCAN also started from low sites found there for Pt. The guest replaces no atom, so a slow reaction with the film could end lower. A charge has values only if r²SCAN leaves no loose electron, hole or spin in the film in at least half of the cells, though the film's own bonds may take up or give a pair of electrons. A level under 0 or over the gap lies in a band. Two of the film's atoms count as bonded up to 0.33 Å over their covalent radii's sum, unless both are Si, Ge, B or P and they share two or more N, O or C neighbours. A bond is listed as broken or made only if their distance also changes by over 0.5 Å, and a metal's contacts with metals, Si or Ge aren't listed.", "stablest_charge_at_mid-gap": {"r²SCAN": "+1", "r²SCAN+rVV10": "+1", "PBEsol": "+1", "HSE06": "+1", "DD-PBE0": "+2"}, "its_mean_energy_of_solution_eV": {"from_its_crystal": {"r²SCAN": 1.71, "r²SCAN+rVV10": 1.65, "PBEsol": 2.77}, "from_the_free_atom": {"r²SCAN": -2.92, "r²SCAN+rVV10": -3.25, "PBEsol": -3.05, "HSE06": -2.63, "DD-PBE0": -2.96}}, "references'_moments_μB": {"the_free_atom": 3.0, "an_atom_of_its_crystal": {"r²SCAN": 1.8, "r²SCAN+rVV10": 1.7, "PBEsol": 1.6}}, "mean_charge_levels_over_the_valence_edge_eV": {"r²SCAN": {"+2/+1": 1.82, "+1/0": 3.42, "0/−1": 3.79}, "r²SCAN+rVV10": {"+2/+1": 1.82, "+1/0": 3.38, "0/−1": 3.77}, "PBEsol": {"+2/+1": 1.4, "+1/0": 3.04, "0/−1": 3.25}, "HSE06": {"+2/+1": 2.91, "+1/0": 4.13, "0/−1": 4.98}, "DD-PBE0": {"+2/+1": 5.2, "+1/0": 5.7, "0/−1": 7.15}}, "methods_agree_on": {"the_stablest_charge": false, "the_sign_from_its_crystal": true, "the_sign_from_the_free_atom": true}, "by_charge": {"−1": {"mean_from_its_crystal_eV": {"r²SCAN": 3.02, "r²SCAN+rVV10": 3.04, "PBEsol": 3.81}, "mean_from_the_free_atom_eV": {"r²SCAN": -1.61, "r²SCAN+rVV10": -1.86, "PBEsol": -2.01, "HSE06": -0.53, "DD-PBE0": 0.22}, "r²SCAN_lowest_sites": {"cell 1": {"from_its_crystal_eV": 2.29, "charge_correction_in_that_eV": 0.03, "film's_bonds_changed": {"broken": {"P–O": 1}, "made": {"B–O": 2}}, "neighbours_Å": "O 1.91, O 1.92, O 2.34", "guest's_Bader_charge_e": 0.82, "cell's_moment_μB": 2.0, "guest's_Hirshfeld_moment_μB": 1.93, "highest_filled_level": {"over_the_film's_valence_edge_eV": 4.07, "share_on_the_guest": 0.89}, "atoms_within_3.6_Å_of_the_guest_xyz": "O -0.20 1.40 -1.28; O 0.53 -1.55 1.00; O -1.65 -1.38 -0.94; O 0.55 -1.66 -2.38; O 2.67 -1.07 -0.95; Si -1.04 -1.56 -2.44; P 0.46 -3.04 0.91; P -0.75 2.52 -2.07; Si -2.23 -2.52 0.09; O 3.17 1.26 0.19; O -2.63 -1.79 1.47; Si 2.15 -1.65 -2.34"}, "cell 2": {"from_its_crystal_eV": 3.75, "charge_correction_in_that_eV": 0.32, "film's_bonds_changed": {"broken": {"P–O": 2}, "made": {"B–O": 1}}, "neighbours_Å": "O 1.80, O 1.82, P 2.25", "guest's_Bader_charge_e": 1.07, "cell's_moment_μB": 2.0, "guest's_Hirshfeld_moment_μB": 2.22, "highest_filled_level": {"over_the_film's_valence_edge_eV": 2.74, "share_on_the_guest": 0.82}, "lowest_empty_level": {"over_the_film's_valence_edge_eV": 4.67, "share_on_the_guest": 0.2}, "atoms_within_3.6_Å_of_the_guest_xyz": "O 0.62 -1.68 0.23; O -1.22 0.96 0.97; P -0.99 0.64 -1.91; O -2.26 -0.24 -1.40; Si -0.29 -2.99 0.25; O 2.81 1.15 -0.83; Si -1.36 2.16 1.97; O -1.88 -2.68 0.46; O 3.16 -0.53 1.12; O -0.71 0.13 -3.34"}}}, "0": {"mean_from_its_crystal_eV": {"r²SCAN": 2.18, "r²SCAN+rVV10": 2.15, "PBEsol": 3.19}, "mean_from_the_free_atom_eV": {"r²SCAN": -2.45, "r²SCAN+rVV10": -2.74, "PBEsol": -2.63, "HSE06": -2.01, "DD-PBE0": -1.97}, "r²SCAN_lowest_sites": {"cell 1": {"from_its_crystal_eV": 2.19, "film's_bonds_changed": {"broken": {"P–O": 1}, "made": {"B–O": 2}}, "neighbours_Å": "O 1.90, O 1.91, O 2.18, O 2.23, O 2.40", "guest's_Bader_charge_e": 1.45, "cell's_moment_μB": 3.0, "guest's_Hirshfeld_moment_μB": 2.71, "lowest_empty_level": {"over_the_film's_valence_edge_eV": 2.28, "share_on_the_guest": 0.89}, "atoms_within_3.6_Å_of_the_guest_xyz": "O 0.11 -1.32 1.36; O -0.59 1.59 -0.87; O 0.05 -1.09 -1.89; O 2.06 -0.65 -0.54; O -2.06 -1.10 -0.53; Si -1.56 -1.26 -2.07; Si 1.67 -1.28 -1.99; P 0.04 -2.83 1.28; O 2.73 1.54 0.62; Si 3.34 0.13 0.16; P -1.16 2.71 -1.69; Si -2.66 -2.27 0.48; O 1.08 -3.39 0.33; O -2.02 -0.02 -2.97"}, "cell 2": {"from_its_crystal_eV": 2.17, "film's_bonds_changed": {"broken": {"P–O": 1}}, "neighbours_Å": "O 1.84, O 1.85, O 1.92", "guest's_Bader_charge_e": 1.33, "cell's_moment_μB": 3.0, "guest's_Hirshfeld_moment_μB": 2.64, "highest_filled_level": {"over_the_film's_valence_edge_eV": 2.11, "share_on_the_guest": 0.77}, "lowest_empty_level": {"over_the_film's_valence_edge_eV": 4.09, "share_on_the_guest": 0.88}, "atoms_within_3.6_Å_of_the_guest_xyz": "O -0.64 1.69 0.34; O 1.77 0.18 -0.50; O -0.58 -1.59 -0.91; P -0.37 2.93 -0.58; Si 2.42 -0.35 -1.83; P 0.17 -2.30 -2.00; O -0.69 2.34 -2.12; O 1.57 -1.75 -2.29; O 1.28 2.94 -0.80; O -2.47 -1.42 1.95; O -2.94 0.98 -1.78"}}}, "+1": {"mean_from_its_crystal_eV": {"r²SCAN": 1.71, "r²SCAN+rVV10": 1.65, "PBEsol": 2.77}, "mean_from_the_free_atom_eV": {"r²SCAN": -2.92, "r²SCAN+rVV10": -3.25, "PBEsol": -3.05, "HSE06": -2.63, "DD-PBE0": -2.71}, "r²SCAN_lowest_sites": {"cell 1": {"from_its_crystal_eV": 1.57, "charge_correction_in_that_eV": 0.42, "film's_bonds_changed": "none", "neighbours_Å": "O 1.91, O 1.93, O 2.34", "guest's_Bader_charge_e": 0.83, "cell's_moment_μB": 2.0, "guest's_Hirshfeld_moment_μB": 1.93, "highest_filled_level": {"over_the_film's_valence_edge_eV": 2.82, "share_on_the_guest": 0.9}, "atoms_within_3.6_Å_of_the_guest_xyz": "O -0.32 1.41 -1.24; O 0.58 -1.53 1.04; O -1.69 -1.37 -0.87; O 0.53 -1.86 -2.27; Si -1.05 -1.64 -2.35; O 2.99 1.07 -0.06; P 0.39 -3.00 1.08; O 2.80 -1.36 -1.16; P -0.84 2.51 -2.09; Si -2.27 -2.53 0.13"}, "cell 2": {"from_its_crystal_eV": 1.85, "charge_correction_in_that_eV": 0.42, "film's_bonds_changed": "none", "neighbours_Å": "O 1.93, O 2.06, O 2.07", "guest's_Bader_charge_e": 0.83, "cell's_moment_μB": 2.0, "guest's_Hirshfeld_moment_μB": 1.93, "highest_filled_level": {"over_the_film's_valence_edge_eV": 2.84, "share_on_the_guest": 0.91}, "atoms_within_3.6_Å_of_the_guest_xyz": "O 0.56 1.80 -0.42; O -1.44 -1.09 0.97; O 0.06 -1.29 -1.61; Si -2.64 0.06 1.13; P 1.27 2.04 -1.71; O 2.17 0.83 -2.06; O 0.04 0.64 3.12; O -3.17 0.50 -0.31; O -2.20 1.31 2.03; Si -1.75 -2.69 0.65; P 0.76 -2.10 -2.62; O -2.02 1.21 -2.52; O -0.32 -3.45 0.73; O 1.30 -1.64 2.88"}}}, "+2": {"mean_from_its_crystal_eV": {"r²SCAN": 2.83, "r²SCAN+rVV10": 2.71, "PBEsol": 3.99}, "mean_from_the_free_atom_eV": {"r²SCAN": -1.79, "r²SCAN+rVV10": -2.19, "PBEsol": -1.83, "HSE06": -2.04, "DD-PBE0": -2.96}, "r²SCAN_lowest_sites": {"cell 1": {"from_its_crystal_eV": 2.73, "charge_correction_in_that_eV": 1.63, "film's_bonds_changed": "none", "neighbours_Å": "O 1.90, O 1.90, O 2.17, O 2.26", "guest's_Bader_charge_e": 1.46, "cell's_moment_μB": 3.0, "guest's_Hirshfeld_moment_μB": 2.71, "highest_filled_level": {"over_the_film's_valence_edge_eV": -1.32, "share_on_the_guest": 0.8}, "lowest_empty_level": {"over_the_film's_valence_edge_eV": 0.64, "share_on_the_guest": 0.87}, "atoms_within_3.6_Å_of_the_guest_xyz": "O -0.56 1.61 -0.84; O 0.33 -1.28 1.36; O 0.23 -1.35 -1.69; O -1.93 -1.07 -0.45; Si -1.38 -1.38 -1.97; O 2.50 -1.09 -0.72; O 2.64 1.31 0.33; P 0.14 -2.77 1.43; Si 1.81 -1.65 -2.05; O -1.67 -0.14 -2.94; P -1.10 2.72 -1.69; Si -2.54 -2.27 0.55; Si 3.50 -0.02 -0.05; O -1.20 -3.23 0.80"}, "cell 2": {"from_its_crystal_eV": 2.93, "charge_correction_in_that_eV": 1.67, "film's_bonds_changed": "none", "neighbours_Å": "O 1.88, O 1.94, O 2.08, O 2.15, O 2.48", "guest's_Bader_charge_e": 1.44, "cell's_moment_μB": 3.0, "guest's_Hirshfeld_moment_μB": 2.68, "highest_filled_level": {"over_the_film's_valence_edge_eV": -1.19, "share_on_the_guest": 0.81}, "lowest_empty_level": {"over_the_film's_valence_edge_eV": 1.16, "share_on_the_guest": 0.87}, "atoms_within_3.6_Å_of_the_guest_xyz": "O 0.82 -1.35 -1.03; O 1.11 1.59 0.09; O -1.98 0.52 0.38; O -0.68 -1.09 1.73; O -1.15 1.26 -1.79; Si -1.90 0.03 1.95; Si -2.25 1.72 -0.71; P 2.01 1.94 -1.06; O -1.74 -2.62 -0.03; Si -0.99 -2.71 1.42; O 2.92 0.72 -1.34; P 1.53 -2.18 -2.03; O -1.47 1.28 2.82; Si -0.16 1.68 -3.02; O 1.19 2.34 -2.32"}}}}, "charges_with_no_value": {"+3": "In r²SCAN a hole lies in the film, or in a new bond between its anions, in most or all of the cells."}, "run_times": ["the guest's starting places, by geometry alone, 2 runs: 11 s each on 4 vCPUs (Intel Xeon).", "relaxations with a learned potential, and not DFT, 20 runs (114 atoms): 6 to 33 s each on one shared H100.", "relaxations at each charge, in r²SCAN at the searches' cutoff, in our DFT code, 2 runs (114 atoms): 451 to 456 s each on one H100.", "relaxations at each charge, in r²SCAN at the searches' cutoff, in our DFT code, 5 runs (114 atoms): 394 to 1,678 s each on 4 vCPUs (AMD EPYC 9755).", "single points in r²SCAN, then r²SCAN+rVV10, then PBEsol, with the search for lower states, in our DFT code, 10 runs (113 to 114 atoms): 68 to 561 s each on 8 vCPUs (AMD EPYC, AMD EPYC 9755, Intel Xeon).", "single points in HSE06, then DD-PBE0, with the search for lower states, in our DFT code, 2 runs (113 atoms): 15 to 17 s each on one H200.", "relaxations of the film with the guest taken out, in r²SCAN at the searches' cutoff, in our DFT code, 2 runs (113 atoms): 359 to 580 s each on 4 vCPUs (AMD EPYC, AMD EPYC 9755).", "single points in r²SCAN, with the search for lower states, in our DFT code, 2 runs (113 atoms): 57 to 113 s each on 8 vCPUs (AMD EPYC, AMD EPYC 9755).", "single points in HSE06, then DD-PBE0, with the search for lower states, in our DFT code, 8 runs (114 atoms): 39 to 82 s each on one H100.", "the free atom in r²SCAN, in our DFT code (1 atoms): 367 s on 8 vCPUs (AMD EPYC).", "the free atom in r²SCAN+rVV10, in our DFT code (1 atoms): 169 s on 8 vCPUs (AMD EPYC).", "the free atom in PBEsol, in our DFT code (1 atoms): 37 s on 8 vCPUs (AMD EPYC).", "the free atom in HSE06, in our DFT code (1 atoms): 197 s on 8 vCPUs (AMD EPYC).", "the free atom in DD-PBE0, in our DFT code (1 atoms): 194 s on 8 vCPUs (AMD EPYC).", "the guest's own crystal, relaxed in r²SCAN, in our DFT code (2 atoms): 24 s on 8 vCPUs (AMD EPYC).", "the guest's own crystal, relaxed in r²SCAN+rVV10, in our DFT code (2 atoms): 17 s on 8 vCPUs (AMD EPYC).", "the guest's own crystal, relaxed in PBEsol, in our DFT code (2 atoms): 10 s on 8 vCPUs (AMD EPYC)."]}